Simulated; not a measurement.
{"formula": "HfAu2Zn", "space_group": "P4/mmm", "property": "orbital make-up of the electronic states", "method": {"name": "r²SCAN, with Löwdin's projections of the states", "program": "our DFT code", "known_error": "In our tests on 61 crystals, our DFT code and VASP agreed within 0.05 eV on a centre and 1 point on a share nine times in ten, but another choice of orbitals often changes a share by 10 to 60% of itself, and typically moves a centre by 0.1 eV, or by 0.3 for an early metal's d and 0.7 for a metal's p."}, "notes": ["Our DFT code projects the states on free atoms' orbitals, made orthogonal by Löwdin's method, and our own script averages over energy, so counts and shares are approximate.", "A shell's centre is the mean energy of the middle 80% of its filled states, over all its element's atoms, and its marks are the means around their 10% and 90% points. Its count includes its share of the bonds, so a formally empty shell has one too.", "In our tests against measurement (in arXiv:1505.05245 and arXiv:2007.11150), r²SCAN put the d states of Zn and Cd 1.6 to 3.2 eV too high.", "Energies are from the Fermi level, and states are counted down to −12 eV, or −17 for Hf 5d and Zn 3d. A shell may have gaps between its marks, so its centre is a mean and needn't be a level. Weight in a distant band can pull a mark far out, and the centre too.", "Densities of states are of both spins, and are converged to about 5%, except beside narrow peaks and in dips. Those at the Fermi level are averaged over about 0.1 eV, so beside a steep edge they take in its tail.", "The rest of the states lies in shells that aren't named, such as most elements' outer s, or in no orbital, as between the atoms. Most metals' empty p shells aren't projected on, so their neighbours' counts and shares take in part of that weight.", "These states are calculated without spin–orbit coupling, which would split Au 5d and Hf 5d.", "The remaining notes are on the crystal's structure and ground state.", "r²SCAN can give a metal moments that are too large, or that the real one lacks, and can choose the wrong order."], "caution": "The crystal's structure or ground state is in some doubt; see the notes after the results.", "values": {"filled_shells": {"Hf 5d": {"electrons_per_atom": 3.2, "centre_eV": -2.79, "lower_mark_eV": -6.3, "upper_mark_eV": -0.4}, "Au 5d": {"electrons_per_atom": 9.6, "centre_eV": -5.31, "lower_mark_eV": -6.8, "upper_mark_eV": -3.9}, "Zn 3d": {"electrons_per_atom": 10.0, "centre_eV": -7.84, "lower_mark_eV": -8.2, "upper_mark_eV": -6.6}}, "states_at_the_fermi_level_per_eV_per_atom": 0.43, "mean_states_per_eV_per_atom_in_ranges_from_the_fermi_level": {"−1.5 to 0 eV": 0.44, "−0.3 to 0 eV": 0.41, "0 to 0.3 eV": 0.49, "0 to 1.5 eV": 0.46}, "shares_at_the_fermi_level_percent": {"Hf 5d": 53, "Au 5d": 11, "the rest": 35}, "states_at_the_fermi_level_per_eV_per_atom_of_its_element": {"Hf 5d": 0.91, "Au 5d": 0.098, "Zn 3d": 0.006}}, "structure": {"cell": {"a": 3.161, "c": 6.963}, "sites": [["Hf", "1a", 0, 0, 0], ["Au", "2h", 0.5, 0.5, 0.2715], ["Zn", "1b", 0, 0, 0.5]], "relaxed_in": "r²SCAN", "starting_structure": "a calculated one from the Open Quantum Materials Database"}, "ground_state": {"method": "r²SCAN", "program": "our DFT code", "energy_above_hull_meV_per_atom": 70, "magnetic_order": "ferromagnetic", "kind_of_order_is_decided_in_this_method": false}, "notes_on_the_results": {"notes": ["Within 1.5 eV of the Fermi level the density of states, per eV and atom and averaged over about 0.1 eV, is highest (0.53) at +0.45 eV. Within 1.5 eV of the Fermi level it is lowest (0.34) at the upper end of that range.", "The remaining notes are on the crystal's structure and ground state.", "Another structure of this formula, one from the Materials Project in space group Fm-3m, lies 60 meV per atom below the crystal.", "The magnetic order is undecided, since the lowest states are too close to rank with confidence."]}, "run_times": {"this_property": ["Our DFT code, r²SCAN single point with density of states, 2 runs (4 atoms, 605 k-points, 4,410-point k-mesh for the density of states, spin-polarised): 87 to 89 s each on 4 vCPUs (Intel Xeon).", "Our DFT code, r²SCAN single point with density of states (4 atoms, 2,312 k-points, 4,410-point k-mesh for the density of states, spin-polarised): 94 s on 16 vCPUs (Intel Xeon).", "Together these used 37 vCPU-minutes."]}}